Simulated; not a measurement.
{"formula": "CaMg5Au6", "space_group": "P2/m", "property": "Mössbauer parameters", "of": {"nucleus": "197Au"}, "method": {"name": "r²SCAN", "program": "dft", "known_error": "Those of linear gold(I) were 11 to 38% too small, and those of square-planar gold(III) up to 1.9 mm/s off, most of all where the measured one is near zero."}, "notes": ["Spin–orbit coupling is left out, which can move the gradients at and beside Au. In our tests it moved some heavy elements' by next to nothing, and Bi's in Bi₂Se₃ by over half.", "The line was fitted to shifts from −1.47 to +2.45 mm/s, so one outside that range may be further off."], "caution": "Some of these results are doubtful; see the notes after them.", "values": {"sites": {"Au1": {"isomer_shift_mm_per_s": null, "quadrupole_splitting_mm_per_s": 0.82, "Vzz_1e21_V_per_m2": 7.63, "asymmetry": 0.28, "Vzz_axis": "along a"}, "Au2": {"isomer_shift_mm_per_s": null, "quadrupole_splitting_mm_per_s": 0.6, "Vzz_1e21_V_per_m2": 5.48, "asymmetry": 0.49, "Vzz_axis": "along its bonds to Ca and Mg"}}}, "structure": {"cell": {"a": 4.715, "b": 6.676, "c": 7.434, "beta": 107.91}, "sites": [["Ca", "1a", 0, 0, 0], ["Mg", "1b", 0, 0.5, 0], ["Mg", "2m", 0.3329, 0, 0.6625], ["Mg", "2n", 0.3394, 0.5, 0.6754], ["Au", "2j", 0.5, 0.2666, 0], ["Au", "4o", 0.1724, 0.2629, 0.3486]], "relaxed_in": "r²SCAN", "starting_structure": "a calculated one from the Alexandria database"}, "ground_state": {"method": "r²SCAN", "program": "dft", "energy_above_hull_meV_per_atom": 29, "magnetic_order": "none"}, "notes_on_the_results": {"notes": ["The parameters are for atoms at rest. Velocities are for the γ ray of 77.3 keV. The splitting has the sign of eQVzz, for the ground level's tabulated quadrupole moment Q of +547 mb (Stone, IAEA, INDC(NDS)-0833, 2021). A site's number counts its element's sites in the structure's order.", "At Au1 the isomer shift comes out as +5.35 mm/s.", "At Au1, a coarser mesh of k-points changes the quadrupole splitting by 0.10 mm/s.", "At Au2 the isomer shift comes out as +4.63 mm/s.", "At Au2, a coarser mesh of k-points changes the quadrupole splitting by 0.06 mm/s.", "By Löwdin's projections in the DFT code, Au1's d orbitals hold 9.79 electrons, and dxy + dx²−y² − (dxz + dyz)/2 − dz² is +0.01, with z along the axis of Vzz; Au2's d orbitals hold 9.81 electrons, and dxy + dx²−y² − (dxz + dyz)/2 − dz² is +0.01, with z along the axis of Vzz. These counts move charge from anions to cations, so they compare only between sites with like neighbours, and to about 0.03 electron. A positive imbalance makes Vzz more positive, but uneven p orbitals, which aren't counted, often outweigh it.", "The isomer shift is against a source in Pt, from the density at the nucleus by a straight line that is fitted to the measured shifts of 12 sites. It misses those by nearly a fifth of their range, so the shift isn't given as a value."]}, "run_times": {"this_property": ["r²SCAN single point with electric field gradients (12 atoms, 840 k-points): 48 s on 16 vCPUs (Intel Xeon).", "r²SCAN single point with electric field gradients on a coarser k-mesh as a check (12 atoms, 400 k-points): 66 s on 4 vCPUs (Intel Xeon).", "r²SCAN single point (12 atoms, 400 k-points): 22 s on 16 vCPUs (AMD EPYC).", "Together these used 23 vCPU-minutes."]}}